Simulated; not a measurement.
{"formula": "Sr2Ag4Ga3Ge", "space_group": "P-4m2", "property": "optical response and colour of a metal", "method": {"name": "r²SCAN", "program": "dft", "known_error": "In our tests on 21 metals, its reflectance near 633 nm missed the measured one by 4 percentage points in the median, but by 19 to 28 in copper, TiN and AuAl₂, and in an earlier test by 38 in VN."}, "notes": ["The spectrum is that of independent particles, without local fields or spin–orbit coupling. The free electrons' damping isn't calculated, but taken as 0.1 eV. The transitions between bands are smeared by 0.1 eV, and their lifetimes, which would smooth peaks and dips, are left out.", "A reflectance is a flat surface's at normal incidence, and the colour is that of its mirror reflection in daylight. They and ε are means over polarisations. The film is free-standing and has that mean ε, and the sunlight is AM1.5G. The sphere is far smaller than the wavelength, and a value for a range is a mean over photon energy.", "r²SCAN puts the filled d bands of Ag too high, so any transitions from them begin too low, in a true metal by some tenths of an eV.", "The lowest plasmon is taken as the first energy at which ε₁ rises through zero with an ε₂ under 2, or under 5 if that zero is sharp. The strongest peak of energy loss can lie far higher. Over 8 eV ε₁ often grazes zero, so the plasmon can be many eV wide, and another zero could have counted. Its energy hasn't been tested against measurement."], "values": {"unscreened_plasma_energy_of_free_electrons_eV": 4.88, "least_unscreened_plasma_energy_over_polarisations_eV": 2.64, "polarisation_of_plasmon_and_onset": "across c", "lowest_plasmon_eV": 11.47, "interband_onset_eV": null, "reflectance_percent": {"450 nm": 63, "550 nm": 68, "633 nm": 74, "650 nm": 74}, "permittivity_at_633_nm": {"ε1": -14, "ε2": 13}, "interband_ε2": {"0.5 eV": 76, "0.75 eV": 58, "1 eV": 36, "1.25 eV": 31, "1.5 eV": 21, "2 eV": 12, "3 eV": 4.5, "5 eV": 4.9}, "plasmonic_quality_−ε1/ε2_at_633_nm": 1.1, "colour_CIELAB": {"L*": 87, "a*": 0, "b*": 5, "C*": 5}, "sunlight_absorbed_by_an_opaque_piece_percent": 28, "daylight_through_a_10_nm_film_percent": 35, "width_of_hyperbolic_range_eV": 0.0, "absorption_of_a_small_sphere_in_water_um2_per_um3": {"400 to 700 nm": 30, "700 to 1350 nm": 3.7}, "mean_interband_ε2_from_800_to_2500_nm": 43}, "structure": {"cell": {"a": 4.538, "c": 10.636}, "sites": [["Sr", "2g", 0, 0.5, 0.2547], ["Ag", "1a", 0, 0, 0], ["Ag", "1b", 0.5, 0.5, 0], ["Ag", "2g", 0, 0.5, 0.6327], ["Ga", "1c", 0.5, 0.5, 0.5], ["Ga", "2g", 0, 0.5, 0.8766], ["Ge", "1d", 0, 0, 0.5]], "relaxed_in": "r²SCAN", "starting_structure": "a calculated one from the Alexandria database"}, "ground_state": {"method": "r²SCAN", "program": "dft", "energy_above_hull_meV_per_atom": 96, "magnetic_order": "none"}, "notes_on_the_results": {"notes": ["The free electrons' plasma energy is 4.88 eV (5.7 across c and 2.6 along c). The plasmon is given for light polarised across c, where the crystal conducts best. With the transitions between bands, the lowest plasmon lies at 11.47 eV, where that polarisation's ε₁ rises through zero and ε₂, with the free electrons' part, is 0.88. By axis, the lowest plasmons are: none under 8 eV across c and 3.27 eV (a zero at 0.23 eV is too damped) along c.", "Up to 8 eV, the mean ε₂ of the transitions between bands has a local peak of 6.4 at 3.8 eV. For light polarised across c, the ε₂ of the transitions between bands is already over 1 at 0.3 eV, the lowest energy that is looked at, so no onset is given. A clear window, in which it stays under 1 just above the plasmon, is looked for only where the plasmon lies under 5 eV.", "At 633 nm, depending on the polarisation, it reflects 75% across c and 72% along c, a contrast of 3 points.", "Between 0.5 and 5 eV, a small sphere of it in water absorbs with its most prominent peak at 3.12 eV, where its cross-section for each volume is 80 μm² per μm³ and ε is −2.3 + 2.9i for the polarisation that absorbs most. The sphere's plasmon needs ε₁ near −3.5 and a small ε₂.", "From 3.28 eV to 3.78 eV, ε₁ is negative for one polarisation and positive for another, and that is the widest of several such stretches. But to count as hyperbolic it has to be larger in size than ε₂ in both, and no such range is 0.05 eV wide. Within that stretch it comes nearest at 3.39 eV, where ε is −1.8 + 4.5i across c and 1.6 + 3.9i along c."]}, "run_times": {"this_property": ["r²SCAN single point with independent-particle optics (10 atoms, 256 k-points, 128-point k-mesh for the optics, 151 bands, k·p interpolation between the k-points): 2.1 min on 4 vCPUs (AMD EPYC)."]}}